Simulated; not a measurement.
{"material": "amorphous SiO₂/largely crystalline HfO₂ with an oxide layer of 50% Bi and 50% Ge", "family": "dipole layers between amorphous silica and largely crystalline hafnia", "design": {"dopant": "Ge", "codopant": "Bi", "share": 50}, "added_cations_1e14_per_cm2": {"Bi": 3.63, "Ge": 3.63}, "method": "Learned potentials made this structure. NEP89 quenched the two films, and PET-MAD relaxed them, and then, with every mass set to 25 u, melted the middle of the stack at 5000 K, held it at 3200 K for 4.5 ps, cooled it to 1400 K in 9 ps and then to 100 K, and relaxed it. r²SCAN at 500 eV (PAW, Γ point, dipole correction) then relaxed it for up to 12 steps, towards 0.12 eV/Å. Atoms tagged 0 stayed where the potentials put them, and those tagged 2 moved as one body. The undoped stacks' and crystalline oxides' values were calculated beforehand in the DFT code, with the same PAW files. A threshold shift is the vacuum step of a blank, which is the same stack with a layer of HfO₂, less this stack's.", "check_against_measurements": "This method missed its check: for six elements, differences between mean shifts were 0.32 V off, where 0.25 was allowed and predicting no change gives 0.44. That supports a large change's direction, and not its size. The other quantities are unchecked. No measured shift was compared for Bi. No measured shift was compared for Ge.", "limits": "There is no silicon channel, gate metal or fixed charge, and the layer was put at the interface by hand. The potentials have no explicit long-range electrostatics. PET-MAD's energies favour large dipoles more than r²SCAN's do, so it probably exaggerates differences between layers. The slab's free faces can set its gap. The melt's height is fixed by an assumed volume for each oxide, which the added thickness mostly repeats.", "note": "This is one small glass. Its step scatters from glass to glass by 0.6 to 1.2 V, depending on the layer, so only the mean of many is a prediction. A state's shares are as the DFT code divides it among the atoms, and another division would give other shares.", "zero_of_the_shifts": "The blank only adds HfO₂ to HfO₂, which should shift nothing, yet its vacuum step lies 0.26 ± 0.05 V from that of the stack with no layer, for an unknown cause. So the zero of these shifts is unsure by about that much, and those from the blank were mostly more negative than the measured ones.", "threshold_shift_of_all_cells_V": {"mean": -0.493, "standard_error": 0.067, "cells": 128, "mean_from_the_stack_with_no_layer": -0.228}, "r2SCAN": {"vacuum_step_hafnia_less_silica_eV": -0.895, "slab_gap_eV": 3.346, "highest_filled_state_shares": {"Si": 0.0, "O": 0.94, "Hf": 0.06, "Bi": 0.01, "Ge": 0.0}, "lowest_empty_state_shares": {"Si": 0.05, "O": 0.47, "Hf": 0.0, "Bi": 0.45, "Ge": 0.03}, "threshold_shift_V": -0.578, "largest_force_left_eV_per_angstrom": 0.066, "dopants": {"Bi": {"effective_coordination_number": 3.25, "oxygen_bond_angstrom": 2.143, "share_of_its_oxygens_on_Si": 0.71, "share_of_its_oxygens_on_Hf": 0.14}, "Ge": {"effective_coordination_number": 3.91, "oxygen_bond_angstrom": 1.754, "share_of_its_oxygens_on_Si": 0.33, "share_of_its_oxygens_on_Hf": 0.47}}, "Si_O_Si_bridges": 40, "oxygens_on_one_Si": 16, "O_O_bonds": 0}, "structure_from_the_learned_potentials": {"cell_angstrom": [10.5, 10.5, 29.0], "elements": "Si Si O O O O O Si O O Si O O O Si O O O Si O O Si Si O O O O Si O O O O Si O Si O Si O Si O O O O O Si O Si Si Si O O Si Si O O O O O O Si O O O O O Si O Si Si O Si O O O O Hf O Hf Hf Hf O O O O O O Hf Hf Hf O O O Hf Hf Hf O O O O O Hf O O O O Hf Hf O O Hf O Hf O O O Hf Hf O O O Hf Hf O O Hf O Hf Hf O Hf O Hf O O O O O O O O O O O O O O O O O O Bi O O Bi O Ge O O Ge Ge Bi Bi O O O Ge", "tags": "0001110101000000110010010001101100011110110111111000000001011011000101102221221221121121121221121121222211112222121212121211112221221111111122221111111111111111111111", "positions_angstrom": [[7.484, 8.54, 6.036], [7.099, 0.85, 6.024], [1.597, 6.34, 5.694], [6.567, 4.9, 14.559], [5.066, 4.988, 12.213], [7.981, 8.358, 10.499], [4.735, 9.194, 8.702], [3.638, 8.054, 11.18], [6.748, 2.186, 5.158], [1.334, 7.593, 18.124], [2.865, 2.581, 6.161], [6.34, 3.605, 7.269], [8.898, 7.745, 6.083], [1.711, 3.65, 5.724], [1.023, 4.974, 6.335], [5.766, 0.5, 6.924], [2.601, 7.457, 12.276], [9.387, 9.211, 15.407], [5.43, 6.338, 5.8], [4.28, 2.982, 5.521], [8.468, 1.901, 13.352], [6.027, 9.98, 8.175], [9.657, 0.68, 7.855], [9.858, 2.884, 11.388], [5.428, 6.012, 7.415], [2.886, 7.628, 7.65], [1.308, 4.886, 7.937], [4.077, 3.352, 16.256], [1.483, 6.2, 10.236], [9.919, 5.189, 6.143], [6.81, 0.066, 9.457], [8.993, 4.607, 13.355], [6.574, 5.019, 8.051], [10.076, 2.051, 8.649], [5.82, 3.424, 5.728], [1.598, 2.917, 9.99], [7.638, 0.67, 12.674], [8.321, 7.186, 13.708], [1.342, 6.513, 11.855], [6.456, 7.503, 5.37], [3.889, 1.538, 10.104], [9.983, 4.64, 9.604], [7.07, 8.876, 7.584], [4.465, 6.808, 10.5], [4.885, 5.237, 10.581], [6.289, 5.026, 9.682], [9.569, 3.051, 12.995], [8.1, 8.652, 14.605], [8.178, 9.9, 10.068], [3.097, 2.569, 7.76], [2.08, 8.963, 5.564], [1.762, 10.338, 6.395], [2.645, 7.499, 6.046], [8.332, 1.097, 7.044], [2.472, 10.2, 7.839], [7.482, 9.965, 5.224], [10.321, 6.966, 8.094], [2.641, 8.731, 10.069], [4.007, 6.961, 5.356], [0.54, 5.772, 9.019], [2.683, 2.574, 16.446], [2.395, 1.121, 5.64], [9.376, 10.051, 8.975], [3.864, 4.181, 9.896], [0.201, 0.15, 6.724], [9.241, 6.435, 6.973], [7.943, 5.784, 7.664], [10.489, 3.061, 9.892], [3.154, 8.936, 8.572], [4.578, 9.22, 11.769], [3.12, 2.787, 9.399], [5.884, 4.93, 5.072], [5.627, 4.122, 21.912], [5.629, 7.622, 21.905], [8.154, 0.628, 22.106], [7.94, 5.672, 18.203], [8.151, 7.627, 22.103], [4.37, 0.622, 23.489], [5.36, 0.524, 19.833], [9.62, 4.124, 23.501], [2.9, 7.619, 22.096], [4.643, 6.94, 14.612], [4.079, 7.707, 18.178], [0.38, 0.635, 21.908], [7.606, 9.799, 13.563], [1.49, 5.907, 20.24], [4.372, 4.12, 23.494], [8.087, 2.373, 18.737], [0.139, 7.715, 19.856], [5.66, 2.374, 23.869], [1.444, 0.565, 18.275], [0.376, 4.122, 21.918], [9.62, 7.625, 23.49], [5.16, 7.974, 16.31], [0.149, 4.107, 19.779], [3.221, 2.368, 23.924], [4.204, 9.322, 20.022], [1.466, 2.364, 20.214], [0.412, 9.377, 23.852], [6.478, 7.152, 17.911], [1.788, 9.373, 22.385], [0.378, 7.621, 21.907], [2.904, 0.625, 22.098], [3.221, 9.37, 23.91], [9.483, 6.13, 19.439], [2.816, 9.43, 18.512], [5.432, 4.091, 19.77], [6.793, 4.006, 18.265], [8.47, 5.88, 23.922], [9.624, 0.626, 23.492], [5.631, 0.632, 21.91], [1.784, 2.372, 22.398], [2.746, 8.9, 16.33], [5.66, 9.373, 23.856], [9.471, 2.31, 20.19], [7.036, 5.875, 22.394], [2.679, 2.244, 18.516], [8.152, 4.125, 22.115], [4.286, 5.777, 19.884], [3.222, 5.875, 23.92], [5.554, 7.648, 19.747], [7.039, 9.377, 22.393], [0.657, 6.847, 15.101], [3.931, 4.225, 14.819], [0.045, 0.54, 19.765], [6.765, 2.371, 20.313], [4.369, 7.62, 23.484], [1.784, 5.869, 22.397], [8.473, 9.376, 23.921], [2.797, 5.794, 18.548], [0.41, 5.877, 23.868], [7.036, 2.376, 22.4], [3.944, 0.588, 18.271], [5.268, 9.946, 16.134], [9.546, 9.303, 19.758], [9.345, 0.913, 18.045], [6.834, 5.868, 20.195], [6.987, 8.076, 15.57], [6.662, 9.358, 20.232], [1.573, 9.34, 20.213], [8.472, 2.375, 23.928], [5.66, 5.874, 23.861], [0.412, 2.372, 23.871], [2.9, 4.121, 22.112], [5.312, 2.35, 15.996], [9.289, 3.943, 18.265], [6.148, 1.197, 12.366], [0.299, 2.852, 13.999], [2.763, 6.056, 16.533], [7.717, 1.219, 15.826], [8.546, 6.645, 11.484], [1.469, 5.161, 12.723], [8.506, 0.308, 11.355], [1.375, 4.682, 14.778], [8.627, 5.677, 16.253], [6.138, 0.892, 16.489], [10.429, 7.297, 11.934], [6.54, 0.983, 18.206], [1.74, 7.481, 16.271], [8.156, 5.593, 14.619], [9.734, 0.731, 15.957], [4.168, 0.757, 12.058], [4.223, 2.459, 19.891], [4.181, 4.122, 17.754], [1.614, 4.128, 18.407], [5.009, 5.38, 13.96]]}, "structure_after_r2SCAN": {"cell_angstrom": [10.5, 10.5, 29.0], "elements": "Si Si O O O O O Si O O Si O O O Si O O O Si O O Si Si O O O O Si O O O O Si O Si O Si O Si O O O O O Si O Si Si Si O O Si Si O O O O O O Si O O O O O Si O Si Si O Si O O O O Hf O Hf Hf Hf O O O O O O Hf Hf Hf O O O Hf Hf Hf O O O O O Hf O O O O Hf Hf O O Hf O Hf O O O Hf Hf O O O Hf Hf O O Hf O Hf Hf O Hf O Hf O O O O O O O O O O O O O O O O O O Bi O O Bi O Ge O O Ge Ge Bi Bi O O O Ge", "tags": "0001110101000000110010010001101100011110110111111000000001011011000101102221221221121121121221121121222211112222121212121211112221221111111122221111111111111111111111", "positions_angstrom": [[7.484, 8.54, 6.036], [7.099, 0.85, 6.024], [1.597, 6.34, 5.694], [6.616, 4.486, 14.271], [5.04, 4.703, 12.039], [7.997, 8.219, 10.336], [4.735, 9.194, 8.702], [3.579, 8.002, 11.21], [6.748, 2.186, 5.158], [0.991, 7.026, 17.743], [2.865, 2.581, 6.161], [6.34, 3.605, 7.269], [8.898, 7.745, 6.083], [1.711, 3.65, 5.724], [1.023, 4.974, 6.335], [5.766, 0.5, 6.924], [2.502, 7.417, 12.276], [9.476, 8.945, 15.003], [5.43, 6.338, 5.8], [4.28, 2.982, 5.521], [8.404, 1.693, 13.278], [6.027, 9.98, 8.175], [9.657, 0.68, 7.855], [9.702, 2.748, 11.233], [5.428, 6.012, 7.415], [2.886, 7.628, 7.65], [1.308, 4.886, 7.937], [3.885, 2.921, 15.884], [1.526, 6.241, 10.17], [9.919, 5.189, 6.143], [6.84, 0.026, 9.45], [9.133, 4.347, 13.312], [6.574, 5.019, 8.051], [10.076, 2.051, 8.649], [5.82, 3.424, 5.728], [1.586, 2.922, 9.992], [7.576, 0.466, 12.587], [8.116, 6.93, 13.537], [1.307, 6.419, 11.797], [6.456, 7.503, 5.37], [3.867, 1.549, 10.12], [10.001, 4.657, 9.62], [7.07, 8.876, 7.584], [4.438, 6.756, 10.56], [4.843, 5.183, 10.495], [6.288, 5.019, 9.662], [9.538, 2.768, 12.846], [8.072, 8.419, 14.407], [8.197, 9.784, 10.003], [3.097, 2.569, 7.76], [2.08, 8.963, 5.564], [1.762, 10.338, 6.395], [2.645, 7.499, 6.046], [8.332, 1.097, 7.044], [2.472, 10.2, 7.839], [7.482, 9.965, 5.224], [10.321, 6.966, 8.094], [2.641, 8.719, 10.067], [4.007, 6.961, 5.356], [0.554, 5.784, 9.006], [2.491, 2.131, 16.005], [2.395, 1.121, 5.64], [9.399, 10.01, 8.931], [3.828, 4.205, 9.724], [0.201, 0.15, 6.724], [9.241, 6.435, 6.973], [7.943, 5.784, 7.664], [10.485, 3.056, 9.86], [3.154, 8.936, 8.572], [4.515, 9.157, 11.816], [3.101, 2.775, 9.386], [5.884, 4.93, 5.072], [5.266, 3.618, 21.478], [5.268, 7.119, 21.472], [7.794, 0.125, 21.672], [7.633, 5.165, 17.931], [7.791, 7.123, 21.669], [4.009, 0.118, 23.056], [5.0, 0.029, 19.409], [9.259, 3.621, 23.068], [2.539, 7.115, 21.663], [4.757, 6.573, 14.374], [3.824, 7.385, 17.615], [0.019, 0.131, 21.474], [7.481, 9.551, 13.401], [1.181, 5.389, 19.806], [4.011, 3.616, 23.061], [7.745, 1.862, 18.324], [-0.208, 7.206, 19.446], [5.299, 1.87, 23.435], [1.073, 0.138, 17.83], [0.015, 3.619, 21.484], [9.26, 7.122, 23.056], [5.192, 7.621, 16.001], [-0.17, 3.603, 19.354], [2.86, 1.864, 23.49], [3.833, 8.826, 19.605], [1.134, 1.887, 19.777], [0.051, 8.873, 23.418], [6.221, 6.67, 17.578], [1.428, 8.869, 21.951], [0.017, 7.117, 21.474], [2.543, 0.122, 21.665], [2.861, 8.866, 23.476], [9.163, 5.56, 19.178], [2.438, 8.98, 18.05], [5.081, 3.635, 19.344], [6.467, 3.515, 17.868], [8.11, 5.377, 23.489], [9.263, 0.122, 23.059], [5.27, 0.129, 21.476], [1.424, 1.869, 21.964], [1.993, 8.676, 15.978], [5.299, 8.87, 23.423], [9.119, 1.817, 19.787], [6.676, 5.371, 21.961], [2.344, 1.763, 18.071], [7.791, 3.622, 21.681], [3.934, 5.366, 19.397], [2.861, 5.371, 23.487], [5.172, 7.195, 19.332], [6.678, 8.873, 21.96], [0.219, 6.362, 14.735], [3.851, 3.874, 14.511], [-0.309, 0.031, 19.359], [6.399, 1.87, 19.879], [4.008, 7.116, 23.051], [1.423, 5.366, 21.963], [8.112, 8.872, 23.487], [2.441, 5.329, 18.063], [0.05, 5.373, 23.435], [6.675, 1.872, 21.966], [3.594, 0.101, 17.848], [4.973, 9.57, 15.608], [9.196, 8.782, 19.338], [9.016, 0.389, 17.682], [6.47, 5.351, 19.797], [7.082, 7.998, 15.565], [6.304, 8.873, 19.799], [1.21, 8.858, 19.765], [8.112, 1.871, 23.495], [5.299, 5.37, 23.428], [0.051, 1.868, 23.438], [2.54, 3.618, 21.678], [5.123, 1.934, 15.629], [8.969, 3.428, 17.846], [6.12, 1.042, 12.243], [0.355, 2.415, 13.658], [2.42, 5.758, 16.047], [7.544, 0.85, 15.569], [8.49, 6.482, 11.315], [1.518, 4.989, 12.498], [8.536, 0.11, 11.333], [1.233, 4.331, 14.479], [8.447, 5.448, 16.096], [5.928, 0.441, 16.062], [10.348, 7.117, 11.869], [6.209, 0.442, 17.802], [1.264, 7.128, 15.87], [8.148, 5.323, 14.437], [9.643, 0.446, 15.666], [4.112, 0.703, 12.062], [3.87, 2.005, 19.421], [3.9, 3.756, 17.328], [1.289, 3.655, 17.924], [5.029, 4.98, 13.769]]}, "run_times": ["melt and quench of 2 cells with the learned potential PET-MAD, 64 runs (166 atoms): 2,166 to 7,622 s each on 4 vCPUs (AMD EPYC, Intel Xeon).", "r²SCAN relaxation, 128 runs (166 atoms): 136 to 1,329 s each on 16 vCPUs (AMD EPYC, Intel Xeon).", "HSE06 single point, 4 runs (166 atoms): 404 to 640 s each on 16 vCPUs (AMD EPYC, Intel Xeon)."]}